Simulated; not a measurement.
{"formula": "LiWPt6", "space_group": "P4/mmm", "property": "orbital make-up of the electronic states", "method": {"name": "r²SCAN, with Löwdin's projections of the states", "program": "our DFT code", "known_error": "In our tests on 61 crystals, our DFT code and VASP agreed within 0.05 eV on a centre and 1 point on a share nine times in ten, but another choice of orbitals often changes a share by 10 to 60% of itself, and typically moves a centre by 0.1 eV, or by 0.3 for an early metal's d and 0.7 for a metal's p."}, "notes": ["Our DFT code projects the states on free atoms' orbitals, made orthogonal by Löwdin's method, and our own script averages over energy, so counts and shares are approximate.", "A shell's centre is the mean energy of the middle 80% of its filled states, over all its element's atoms, and its marks are the means around their 10% and 90% points. Its count includes its share of the bonds, so a formally empty shell has one too.", "Energies are from the Fermi level, and states are counted down to −12 eV, or −17 for W 5d. A shell may have gaps between its marks, so its centre is a mean and needn't be a level. Weight in a distant band can pull a mark far out, and the centre too.", "Densities of states are of both spins, and are converged to about 5%, except beside narrow peaks and in dips. Those at the Fermi level are averaged over about 0.1 eV, so beside a steep edge they take in its tail.", "The rest of the states lies in shells that aren't named, such as most elements' outer s, or in no orbital, as between the atoms. Most metals' empty p shells aren't projected on, so their neighbours' counts and shares take in part of that weight.", "These states are calculated without spin–orbit coupling, which would split Pt 5d and W 5d."], "values": {"filled_shells": {"W 5d": {"electrons_per_atom": 4.8, "centre_eV": -4.13, "lower_mark_eV": -7.0, "upper_mark_eV": -0.8}, "Pt 5d": {"electrons_per_atom": 8.9, "centre_eV": -3.77, "lower_mark_eV": -6.4, "upper_mark_eV": -1.2}}, "states_at_the_fermi_level_per_eV_per_atom": 0.52, "mean_states_per_eV_per_atom_in_ranges_from_the_fermi_level": {"−1.5 to 0 eV": 0.73, "−0.3 to 0 eV": 0.66, "0 to 0.3 eV": 0.49, "0 to 1.5 eV": 0.71}, "shares_at_the_fermi_level_percent": {"Pt 5d": 81, "W 5d": 10, "the rest": 9}, "states_at_the_fermi_level_per_eV_per_atom_of_its_element": {"W 5d": 0.43, "Pt 5d": 0.56}}, "structure": {"cell": {"a": 3.921, "c": 7.692}, "sites": [["Li", "1a", 0, 0, 0], ["W", "1b", 0, 0, 0.5], ["Pt", "1c", 0.5, 0.5, 0], ["Pt", "1d", 0.5, 0.5, 0.5], ["Pt", "4i", 0, 0.5, 0.2521]], "relaxed_in": "r²SCAN", "starting_structure": "a calculated one from the Alexandria database"}, "ground_state": {"method": "r²SCAN", "program": "our DFT code", "energy_above_hull_meV_per_atom": 0, "magnetic_order": "none"}, "notes_on_the_results": {"notes": ["Within 1.5 eV of the Fermi level the density of states, per eV and atom and averaged over about 0.1 eV, is highest (1.19) at +1.20 eV. Within 1.5 eV of the Fermi level it is lowest (0.44) at +0.10 eV."]}, "run_times": {"this_property": ["Our DFT code, r²SCAN single point with density of states (8 atoms, 405 k-points, 2,601-point k-mesh for the density of states): 18 s on 16 vCPUs (Intel Xeon)."]}}